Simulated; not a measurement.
{"formula": "Cs2NaBiF6", "space_group": "Fm-3m", "property": "lattice thermal conductivity", "of": {"temperature_K": 300}, "method": {"name": "the phonons' Boltzmann equation with three-phonon, four-phonon and isotope scattering, and wave-like tunnelling between branches, on forces from r²SCAN", "program": "The DFT code, phono3py 4.13 and FourPhonon 1.3, with our own scripts for the force constants", "known_error": "In our tests near 300 K, some in PBEsol, crystals that were too anharmonic for this method or had imaginary modes came out at 0.3 to 4 times the measured value."}, "notes": ["Wavevectors q are in the reciprocal axes of the conventional cell.", "The vibrations are calculated without spin–orbit coupling, which can shift them with such heavy atoms.", "The remaining notes are on the crystal's structure and ground state.", "Without spin–orbit coupling, the gap in r²SCAN of a compound of Pb, Bi or Po can be far wider than the real one, as it is in PbTe and Bi₂Te₃.", "With spin–orbit coupling a gap in r²SCAN is usually too narrow, so it needn't be nearer the real one than the gap without."], "caution": "Some of these results are doubtful; see the notes after them.", "structure": {"cell": {"a": 9.154}, "sites": [["Cs", "8c", 0.25, 0.25, 0.25], ["Na", "4a", 0, 0, 0], ["Bi", "4b", 0.5, 0.5, 0.5], ["F", "24e", 0.2524, 0, 0]], "relaxed_in": "r²SCAN", "starting_structure": "a measured one from the Crystallography Open Database"}, "values": {"conductivity_W_per_m_K": null}, "ground_state": {"method": "r²SCAN", "program": "dft", "energy_above_hull_meV_per_atom": 0, "magnetic_order": "none"}, "notes_on_the_results": {"notes": ["The conductivity isn't settled, since at 300 K the calculated widths of its phonons are on average 13.6% of their frequencies, and we trust this perturbation theory only up to 8%. Without four-phonon scattering, whose calculated rates are unsure once they are so high, the mean width would be 8.2%. The fitted force constants give no imaginary phonon.", "The solution itself came to 0.73 W/(m K), as a mean over directions. That and the figures below may be far off, and count as no values. In our tests, crystals that were too anharmonic mostly came out at 0.4 to 0.9 times their measured conductivities, but CuI at 4 times. The force constants were fitted to the forces in 52 randomly displaced supercells, with Born charges found by perturbation theory with r²SCAN.", "The heat capacity is 2.02 MJ/(m³ K). In displacements as large as classical thermal motion's, the cubic forces are 29% of the harmonic ones. The strongest bonds set that figure, which says little of a loosely held atom. Over all the modes, most of which carry little heat, the phonons' widths are on average 13.6% of their frequencies, and would be 8.2% without four-phonon scattering. Four-phonon collisions make 20% of the scattering of those that carry the heat.", "Half of the heat is carried by phonons below 38 cm⁻¹, and nine tenths below 179, in a spectrum that reaches 450 and whose widest gap runs from 397 to 441. Half is carried by free paths of over 4.2 nm, in modes that hold 1.3% of the heat capacity. Half is carried by phonons that are faster than 1.7 km/s, and half by those that live longer than 2.6 ps. These medians follow whichever modes still carry the heat, so more scattering can raise them.", "By frequency, in steps of 50 cm⁻¹ from zero, the shares of the heat are 63, 15, 8, 5, 2 and 3%, with 4% above 300. By branch, counted from the lowest at each wavevector, the first 6 carry 20, 21, 26, 1, 1 and 1%, and the other 24 together 31%.", "These are the 8 modes with the largest shares of the heat on this mesh of 729 wavevectors, each with its number of equivalent wavevectors, its frequency, speed and lifetime, and their joint share: branch 3 at q = (1/9, 1/9, 1/9), ×8, 23 cm⁻¹, 3.2 km/s, 8.8 ps, 8.5%; branch 3 at q = (2/9, 0, 0), ×6, 27 cm⁻¹, 3.2 km/s, 7.3 ps, 4.9%; branch 3 at q = (1/3, 1/9, 1/9), ×24, 42 cm⁻¹, 2.6 km/s, 3.0 ps, 4.2%; branch 2 at q = (1/9, 1/9, 1/9), ×8, 14 cm⁻¹, 1.9 km/s, 12 ps, 4.0%; branch 1 at q = (1/9, 1/9, 1/9), ×8, 14 cm⁻¹, 1.9 km/s, 12 ps, 4.0%; branch 3 at q = (2/9, 2/9, 0), ×12, 37 cm⁻¹, 2.9 km/s, 4.2 ps, 3.8%; branch 2 at q = (1/3, 1/9, 1/9), ×24, 25 cm⁻¹, 1.7 km/s, 4.8 ps, 2.8%; branch 1 at q = (1/3, 1/9, 1/9), ×24, 24 cm⁻¹, 1.7 km/s, 4.5 ps, 2.5%. The modes nearest Γ also stand for the longer waves that the mesh misses, so their shares, and those of the lowest frequencies, depend on the mesh. The four-phonon rates are sampled at random, so the lifetime and share of a mode that is scattered mostly that way can be far off.", "It would be 21% higher without four-phonon scattering, the same with one isotope of each element, and the same by relaxation times, which treat every collision as resisting the flow. Tunnelling between modes gives 38% of it, or 0.28 W/(m K), which is left out of the shares of the heat above. Our own correction for the longest sound waves, which phono3py's mesh samples poorly, gives 8% of the conductivity. In grains of 100 nm, whose walls scatter every phonon, it is 0.69 W/(m K), or 95% as much. Of the heat in those grains, tunnelling aside, half is carried below 42 cm⁻¹ and nine tenths below 193, and the lowest three branches carry 63%. Tunnelling isn't calculated again for the mean values without four-phonon scattering, with one isotope of each element and in grains, but is held at 0.28 W/(m K).", "By the fitted force constants, the lowest optical mode at Γ is 65 cm⁻¹, with 100% of its kinetic energy on F; and the lowest mode of the waves that double the cell, at L, is 42 cm⁻¹, moving the atoms mostly across the wavevector, with 58% of its kinetic energy on Cs, 27% on Bi and 14% on F.", "At 300 K its phonons are strongly damped. Heat then also shifts their frequencies, which is left out, and can change the value by a third or more.", "A separate calculation of its harmonic spectrum, by frozen waves, found no imaginary mode at its own wavevectors."]}, "run_times": {"this_property": ["Drawing of randomly displaced supercells: 1 s on 4 vCPUs (Intel Xeon).", "r²SCAN single point, 46 runs: from 11 s (30 atoms, 4 k-points) to 33 s (40 atoms, 2×2×2 k-mesh) on 4 vCPUs (AMD EPYC), summing to 17 min.", "r²SCAN single point, 10 runs (50 atoms): from 8 s (2×2×2 k-mesh) to 18 s (12 k-points) on 16 vCPUs (AMD EPYC), summing to 2.0 min.", "r²SCAN DFPT permittivity and Born charges with their ground state (10 atoms, 4×4×4 k-mesh, further k-points of its own for the field's response): 18 s on 4 vCPUs (AMD EPYC).", "phono3py and FourPhonon, phonon Boltzmann transport with three-phonon scattering and randomly sampled four-phonon processes, after a fit of force constants to given forces (10 atoms, 729 three-phonon q-points): 52 s on 16 vCPUs (AMD EPYC).", "Together these used 1.9 vCPU-hours."]}}